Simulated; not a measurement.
{"formula": "Ba2CaReO6", "space_group": "Fm-3m", "property": "orbital make-up of the electronic states", "method": {"name": "r²SCAN, with Löwdin's projections of the states", "program": "our DFT code", "known_error": "In our tests on 61 crystals, our DFT code and VASP agreed within 0.05 eV on a centre and 1 point on a share nine times in ten, but another choice of orbitals often changes a share by 10 to 60% of itself, and typically moves a centre by 0.1 eV, or by 0.3 for an early metal's d and 0.7 for a metal's p."}, "notes": ["Our DFT code projects the states on free atoms' orbitals, made orthogonal by Löwdin's method, and our own script averages over energy, so counts and shares are approximate.", "A shell's centre is the mean energy of the middle 80% of its filled states, over all its element's atoms, and its marks are the means around their 10% and 90% points. Its count includes its share of the bonds, so a formally empty shell has one too.", "What a shell has below the lowest energy that is counted, as in the 2s bands of N, O and F, is left out, so its count can be short.", "Energies are from the Fermi level, and states are counted down to −12 eV, or −17 for Ba 5p. A shell may have gaps between its marks, so its centre is a mean and needn't be a level. Weight in a distant band can pull a mark far out, and the centre too.", "Densities of states are of both spins, and are converged to about 5%, except beside narrow peaks and in dips. Those at the Fermi level are averaged over about 0.1 eV, so beside a steep edge they take in its tail.", "The rest of the states lies in shells that aren't named, such as most elements' outer s, or in no orbital, as between the atoms. Most metals' empty p shells aren't projected on, so their neighbours' counts and shares take in part of that weight.", "The empty d shells of Ba and Ca are projected on for the shares, and not for the counts.", "The d shells of Ba and Ca are wide enough to take in part of the neighbours' states, so their weight at the Fermi level can be too high.", "These states are calculated without spin–orbit coupling, which would split Ba 5p and Re 5d.", "The remaining notes are on the crystal's structure and ground state.", "Without a U, r²SCAN can turn an insulating oxide or halide with moments into a metal.", "The magnetic orders were compared without spin–orbit coupling, which is strong on Re, and can change which is lowest.", "r²SCAN can give a metal moments that are too large, or that the real one lacks, and can choose the wrong order."], "caution": "The crystal's structure or ground state is in some doubt; see the notes after the results.", "structure": {"cell": {"a": 8.373}, "sites": [["Ba", "8c", 0.25, 0.25, 0.25], ["Ca", "4a", 0, 0, 0], ["Re", "4b", 0.5, 0.5, 0.5], ["O", "24e", 0.2712, 0, 0]], "relaxed_in": "r²SCAN", "starting_structure": "a measured one from the Crystallography Open Database"}, "values": {"filled_shells": {"Ba 5p": {"electrons_per_atom": 5.9, "centre_eV": -13.32, "lower_mark_eV": -13.5, "upper_mark_eV": -12.7}, "Re 5d": {"electrons_per_atom": 4.0, "centre_eV": -6.4, "lower_mark_eV": -7.2, "upper_mark_eV": -1.6}, "O 2p": {"electrons_per_atom": 5.1, "centre_eV": -4.45, "lower_mark_eV": -6.9, "upper_mark_eV": -3.0}}, "states_at_the_fermi_level_per_eV_per_atom": 0.35, "mean_states_per_eV_per_atom_in_ranges_from_the_fermi_level": {"−1.5 to 0 eV": 0.067, "−0.3 to 0 eV": 0.26, "0 to 0.3 eV": 0.48, "0 to 1.5 eV": 0.33}, "shares_at_the_fermi_level_percent": {"Re 5d": 55, "O 2p": 33, "Ba 5d": 5, "Ca 3d": 3, "the rest": 4}, "states_at_the_fermi_level_per_eV_per_atom_of_its_element": {"Ba 5d": 0.094, "Ca 3d": 0.1, "Re 5d": 1.91, "O 2p": 0.19}}, "ground_state": {"method": "r²SCAN", "program": "our DFT code", "energy_above_hull_meV_per_atom": 0, "magnetic_order": "ferromagnetic"}, "notes_on_the_results": {"notes": ["Within 1.5 eV of the Fermi level the density of states, per eV and atom and averaged over about 0.1 eV, is highest (0.53) at +0.20 eV. It stays above half of that from −0.13 to +1.18 eV. Unaveraged, it is under 0.002, as in a gap or a very light band, from about −2.57 to −0.62 eV.", "The remaining notes are on the crystal's structure and ground state.", "The Re ions lie on a symmetry axis and, by a rough count from the net moment, may have their d level partly filled. Uniform strains that split it led to no clearly lower state, but no run started from a Jahn–Teller distortion that alternates from ion to ion. So r²SCAN could have missed a gap that needs such a distortion, or an order of the orbitals or charges."]}, "run_times": {"this_property": ["Our DFT code, r²SCAN single point with density of states, 2 runs (10 atoms, 8×8×8 k-mesh, 14×14×14 k-mesh for the density of states, spin-polarised): 19 to 21 s each on 16 vCPUs (AMD EPYC).", "Of these, the runs added for the analysis of the shells (methods run: r²SCAN) used 5.1 vCPU-minutes.", "Of these, the runs added for the analysis of the Fermi level (methods run: r²SCAN) used 5.6 vCPU-minutes.", "A calculation may also rest on runs that weren't added for it."]}}